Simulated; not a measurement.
{"material": "amorphous Ni₆₃W₂₀B₁₇", "nominal_atomic_percent": {"B": 17.0, "Ni": 63.0, "W": 20.0}, "how_its_cells_were_made": "The learned potential PET-MAD-S 1.6 cooled 6 melts of about 100 atoms (starting temperature 3700 to 4200 K) at 100 to 110 K/ps, with its pressure corrected to DFT's, to 45% of their starting temperature, and then to 300 K in a few ps. VASP, in r²SCAN at one k-point, without spin, then relaxed each glass's atoms and volume at 0 K. So fast a quench leaves more disorder than a real glass has, and the composition may really crystallise or unmix.", "cell": "Number 6 of 6. One cell's values scatter about the glass's.", "atoms_in_the_cell": {"B": 18, "Ni": 64, "W": 20}, "structure": {"method": "A learned potential's quench, relaxed in r²SCAN by VASP.", "cubic_cell_side_angstrom": 10.312, "positions_angstrom": {"B": [[2.01, 3.41, 0.84], [6.21, 7.05, 0.4], [6.91, 0.08, 3.58], [8.69, 4.62, 1.33], [5.67, 4.03, 9.54], [8.44, 4.15, 4.5], [6.94, 1.0, 2.1], [2.97, 5.02, 6.26], [3.32, 0.18, 3.32], [6.34, 5.01, 6.35], [0.74, 10.25, 1.07], [1.17, 2.24, 5.93], [2.65, 9.5, 4.72], [3.93, 9.76, 8.68], [1.92, 6.43, 2.29], [4.6, 0.38, 6.36], [4.14, 2.87, 4.41], [0.88, 5.56, 3.58]], "Ni": [[8.28, 2.03, 4.02], [1.57, 4.83, 9.81], [9.23, 5.23, 9.72], [2.93, 1.22, 5.07], [0.12, 5.46, 7.69], [2.51, 5.86, 7.92], [5.05, 0.16, 2.05], [2.62, 6.99, 0.49], [4.81, 6.34, 7.14], [7.96, 1.12, 8.13], [4.39, 4.1, 7.74], [5.77, 0.04, 8.14], [5.02, 7.13, 4.65], [5.16, 8.74, 6.48], [3.0, 5.83, 3.85], [6.68, 3.46, 5.06], [7.82, 3.17, 9.61], [7.62, 9.2, 6.85], [7.27, 4.08, 2.75], [9.28, 8.25, 2.9], [8.28, 2.4, 1.47], [1.26, 10.12, 3.25], [0.78, 9.96, 5.62], [8.84, 7.25, 7.98], [0.01, 6.03, 1.59], [4.91, 9.93, 4.46], [6.92, 7.01, 6.37], [9.54, 9.01, 0.47], [4.29, 0.89, 10.14], [1.55, 4.0, 2.65], [1.17, 5.72, 5.63], [8.49, 5.26, 6.26], [4.94, 4.15, 3.1], [10.16, 3.77, 5.51], [4.63, 4.7, 5.33], [8.89, 10.01, 4.7], [1.03, 7.82, 7.18], [8.14, 7.18, 10.28], [3.38, 4.95, 1.47], [0.46, 1.88, 4.12], [6.85, 5.7, 4.36], [4.91, 2.34, 6.13], [1.04, 1.22, 7.6], [10.19, 3.48, 0.51], [5.76, 2.31, 8.7], [6.94, 0.82, 0.1], [0.92, 1.81, 1.72], [9.64, 3.86, 2.94], [2.82, 9.73, 6.87], [7.46, 3.21, 7.18], [1.64, 2.18, 9.66], [1.93, 3.55, 7.37], [5.76, 1.85, 3.61], [3.33, 7.9, 8.5], [3.73, 3.34, 9.97], [1.13, 8.32, 1.63], [6.82, 5.06, 0.59], [7.9, 9.35, 9.26], [9.28, 7.81, 5.67], [2.36, 3.58, 4.9], [7.83, 6.47, 2.26], [2.7, 0.02, 1.36], [9.38, 1.54, 6.22], [9.35, 5.99, 4.1]], "W": [[3.45, 1.6, 8.0], [9.18, 0.36, 2.37], [6.85, 0.85, 5.8], [3.02, 7.47, 5.84], [1.68, 9.66, 9.39], [3.4, 2.27, 2.35], [5.28, 6.44, 2.29], [4.56, 8.64, 0.39], [1.04, 7.77, 4.16], [6.12, 7.91, 8.61], [4.5, 5.89, 9.71], [7.07, 5.38, 8.43], [9.85, 3.18, 8.14], [7.14, 8.25, 4.22], [3.47, 8.28, 2.85], [0.53, 7.18, 9.52], [9.83, 9.63, 7.76], [9.67, 1.12, 9.95], [7.07, 8.92, 1.59], [5.68, 2.74, 1.12]]}}, "density": {"method": "The volume that VASP's r²SCAN gave after the learned potential's quench.", "known_error": "Against 31 measured amorphous metals it was 3% high on average, and its root-mean-square error in a change was 9%.", "g_per_cm3": 11.6}, "resistivity": {"method": "Calculated by the Kubo–Greenwood formula, in r²SCAN without spin, by our plane-wave PAW DFT code, at 500 eV on a shifted 3×3×3 mesh. The formula's delta function is broadened to a half-width of 0.1 eV at 1/e of its height. The conductivity is averaged over the axes. The structure is VASP's relaxed one, with no thermal motion, so the temperature enters only by the Fermi function. Spin–orbit coupling, localisation beyond the cell, and a real sample's impurities, voids and surfaces are left out.", "known_error": "It narrowly missed our bar on 93 measured amorphous metals with under 40% of Mn, Fe and Co. It was about 10% low on average, and the root-mean-square error of the logarithm was 26% (32% among films), against 53% for one constant. By a split made afterwards, the 71 that are based on transition metals give 21% against 28%, with 83% of clearly different pairs in the right order, where our bar is 85%. All ten that measure over 300 µΩ cm came out at 0.4 to 0.7 of that. Only one of the 93 held nitrogen, and none was a boride or phosphide of an early transition metal.", "at_300_k_microohm_cm": 141.0, "at_other_broadenings_microohm_cm": {"0.05 eV": 148.0, "0.2 eV": 137.0, "0.4 eV": 137.0}, "notes_on_the_results": {"cautions": ["Among the checked alloys that were calculated at 100 to 200 µΩ cm, one constant did as well as this method (22%), so a small difference from another such alloy may not be real."]}}, "density_of_states": {"method": "Our sums over the same levels, in r²SCAN without spin, by our plane-wave PAW DFT code, each broadened by exp(−x²/s²) with s = 0.15 eV, and counting both spins.", "known_error": "It wasn't checked against measurements. A measured Sommerfeld coefficient is larger than the bare one, by the electrons' coupling to vibrations and spins.", "at_the_fermi_level_per_ev_and_atom": 0.7}, "run_times": ["r²SCAN ground state and Kubo–Greenwood sums in our DFT code (102 atoms): 164 s on 16 vCPUs (AMD EPYC)."]}